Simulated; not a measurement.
{"formula": "LiAlTe2", "space_group": "I-42d", "property": "Seebeck coefficient against doping and temperature", "of": {"carriers": "electrons"}, "method": {"name": "Boltzmann equation at a constant relaxation time, on HSE06's bands with spin–orbit coupling, as our own script fitted them to its levels and r²SCAN's", "program": "The DFT code and BoltzTraP2 26.3.1", "known_error": "In our only tests with gaps over 1 eV in r²SCAN, on three oxides and TiCoSb, whose gaps reach 2.2 eV, it fell short of all 14 measured coefficients, typically by a third."}, "notes": ["BoltzTraP2 interpolated the bands from 119 k-points that symmetry leaves distinct, and misses further points near the edges by about 3 meV.", "Each mass is that of one parabolic band with as many electrons and the same conductivity or Seebeck coefficient.", "The values without an axis are for grains of all orientations side by side.", "While one sign of carrier conducts, the coefficient depends on how the relaxation time changes with energy, and not on its length. The second set of values has scattering in proportion to the density of states, which in doped crystals missed measurements by more, nearly always falling short, and sometimes had the wrong sign.", "Doping only moves the Fermi level in the static crystal's bands, which is crude at 10²¹ per cm³. Phonon drag and polarons are left out, and whether the crystal can be so doped or so heated isn't calculated.", "The remaining notes are on the crystal's structure and ground state.", "The gap in r²SCAN+rVV10 is typically 20 to 30% too narrow, by our tests.", "With spin–orbit coupling a gap in r²SCAN+rVV10 is usually too narrow, so it needn't be nearer the real one than the gap without."], "values": {"net_doping_per_cm3": [1e+18, 1e+19, 1e+20, 1e+21], "seebeck_coefficient_microvolt_per_K": {"300 K": [-406, -228, -117, -48], "600 K": [-567, -374, -208, -95], "900 K": [-661, -464, -279, -135]}, "seebeck_coefficient_with_scattering_by_density_of_states_microvolt_per_K": {"300 K": [-316, -132, -21, 2], "600 K": [-432, -239, -84, -13], "900 K": [-518, -322, -145, -33]}, "seebeck_coefficient_by_axis_microvolt_per_K": {"a": {"300 K": [-401, -221, -110, -51], "600 K": [-560, -367, -204, -102], "900 K": [-661, -464, -281, -144]}, "c": {"300 K": [-422, -246, -131, -43], "600 K": [-584, -390, -216, -81], "900 K": [-661, -464, -274, -115]}}, "conductivity_over_relaxation_time_1e18_per_ohm_m_s": {"300 K": [0.071, 0.7, 6.1, 44], "600 K": [0.059, 0.59, 5.4, 41], "900 K": [0.049, 0.49, 4.6, 37]}, "conductivity_over_relaxation_time_by_axis_1e18_per_ohm_m_s": {"a": {"300 K": [0.077, 0.75, 6.1, 43], "600 K": [0.061, 0.6, 5.3, 41], "900 K": [0.049, 0.49, 4.6, 37]}, "c": {"300 K": [0.057, 0.58, 6.0, 47], "600 K": [0.056, 0.56, 5.5, 42], "900 K": [0.048, 0.48, 4.6, 35]}}, "fermi_level_above_the_conduction_band_bottom_eV": {"300 K": [-0.05, 0.02, 0.12, 0.33], "600 K": [-0.18, -0.06, 0.08, 0.3], "900 K": [-0.35, -0.17, 0.02, 0.26]}, "conductivity_mass_in_electron_masses": {"300 K": [0.4, 0.4, 0.46, 0.63], "600 K": [0.48, 0.48, 0.52, 0.69], "900 K": [0.58, 0.58, 0.61, 0.77]}, "seebeck_mass_in_electron_masses": {"300 K": [0.51, 0.56, 0.94, 1.6], "600 K": [0.89, 0.92, 1.1, 1.7], "900 K": [1.2, 1.2, 1.3, 1.8]}, "highest_power_factor_over_relaxation_time_1e10_W_per_m_K2_s": {"300 K": 10, "600 K": 37, "900 K": 66}, "doping_at_that_power_factor_per_cm3": {"300 K": 1e+21, "600 K": 1e+21, "900 K": 1e+21}, "seebeck_coefficient_at_that_power_factor_microvolt_per_K": {"300 K": -48, "600 K": -95, "900 K": -135}, "with_a_coefficient_of_at_least_100_microvolt_per_K": {"highest_power_factor_over_relaxation_time_1e10_W_per_m_K2_s": {"300 K": 8.7, "600 K": 37}, "doping_at_that_power_factor_per_cm3": {"300 K": 1e+20, "600 K": 9e+20}, "seebeck_coefficient_at_that_power_factor_microvolt_per_K": {"300 K": -101, "600 K": -101}}, "gap_of_these_bands_eV": 2.84}, "structure": {"cell": {"a": 6.35, "c": 11.766}, "sites": [["Li", "4a", 0, 0, 0], ["Al", "4b", 0, 0, 0.5], ["Te", "8d", 0.2669, 0.25, 0.125]], "relaxed_in": "r²SCAN+rVV10", "starting_structure": "a measured one from the Crystallography Open Database"}, "ground_state": {"method": "r²SCAN+rVV10", "program": "dft", "energy_above_hull_meV_per_atom": 0, "magnetic_order": "none"}, "notes_on_the_results": {"notes": ["The bands are r²SCAN's, corrected by a fit to HSE06's own levels at 53 k-points. Near the edges the fit misses a point that is left out of it by about 2 meV, on average.", "The bands have a gap of 2.84 eV, against a gap of 2.52 eV in r²SCAN with spin–orbit coupling.", "Within 0.3 eV of their bottom, the conduction bands have minima at Γ (one valley), at a point near k = (0.11, 0, 1) (4 valleys, 0.10 eV higher), at the zone-boundary point k = (0, 0, 1) (one valley, 0.19 eV higher) and at the zone-boundary point k = (0, 0, 1) (one valley, shared by 2 bands, 0.25 eV higher). Here k is in the reciprocal axes of the conventional cell. Valleys with a barrier of under 15 meV between them count as one.", "The highest power factor is sought among the dopings of 10¹⁷ to 10²¹ per cm³ that give the coefficient the carriers' own sign, and leave the Fermi level within 0.5 eV of the gap. At 300, 600 and 900 K it is still rising at one of those limits. At 300 and 600 K its coefficient is under 100 μV/K in size, so the carriers' own conduction of heat would leave a poor thermoelectric."]}, "run_times": {"this_property": ["r²SCAN single point, 2 runs (8 atoms): 8 s (36 k-points) and 10 s (200 k-points) on 4 vCPUs (AMD EPYC).", "r²SCAN single point with band energies, 2 runs (8 atoms, 36 k-points): 7 s (bands at 10 k-points) and 14 s (bands at 49 k-points) on 4 vCPUs (AMD EPYC).", "r²SCAN+SOC single point with band energies, 3 runs (8 atoms, 36 k-points): from 8 s (bands at 27 k-points) to 25 s (bands at 96 k-points) on 16 vCPUs, summing to 47 s.", "r²SCAN+SOC single point with band energies (8 atoms, 36 k-points, bands at 5 k-points): 16 s on 4 vCPUs (AMD EPYC).", "Gaussian-process model of a hybrid's correction to the bands, 3 runs: 2 s each on 4 vCPUs (AMD EPYC), summing to 6 s.", "HSE06+SOC single point with band energies, 2 runs (8 atoms, 16 k-points, light settings): 1.8 min (bands at 20 k-points) and 3.1 min (bands at 28 k-points) on 16 vCPUs (AMD EPYC).", "BoltzTraP2, band interpolation and Boltzmann transport (8 atoms, 18 bands, 119 irreducible k-points): 7 s on 4 vCPUs (AMD EPYC).", "BoltzTraP2, band interpolation and search for valleys (8 atoms, 18 bands, 119 irreducible k-points): 3 s on 4 vCPUs (AMD EPYC).", "Together these used 95 vCPU-minutes."]}}